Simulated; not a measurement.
{"formula": "CsAl3(Se2O5)3(SeO3)2", "space_group": "P-62c", "property": "spin–orbit splittings at the band edges", "method": {"name": "r²SCAN with spin–orbit coupling", "program": "dft", "known_error": "In our tests on 11 semiconductors with no atom heavier than tellurium, r²SCAN's split-off energies were typically 5% under the measured ones (in Carrier and Wei, arXiv:cond-mat/0403409), while its gaps are usually too narrow, and its spin splittings have had only one test against measurement (Sakano et al., arXiv:1205.3005)."}, "notes": ["The bands, and so the gap, were made self-consistent with spin–orbit coupling, with no atom moved.", "The remaining notes are on the crystal's structure and ground state.", "The gap in r²SCAN is typically 20 to 30% too narrow, by our tests."], "values": {"r²SCAN_gap_without_the_coupling_eV": 3.93, "r²SCAN_gap_with_the_coupling_eV": 3.92, "valence_top_at": "Γ", "conduction_bottom_at": "Γ", "valence_spin_splitting_meV": 0, "valence_spin_splitting_coefficient_α_eV_Å": "under 0.05", "conduction_spin_splitting_meV": 0, "conduction_spin_splitting_coefficient_α_eV_Å": "under 0.05"}, "structure": {"cell": {"a": 10.485, "c": 10.375}, "sites": [["Cs", "2a", 0, 0, 0], ["Al", "6g", 0.4126, 0, 0], ["Se", "4f", "1/3", "2/3", 0.0269], ["Se", "6h", 0.1394, 0.3727, 0.25], ["Se", "6h", 0.4247, 0.3695, 0.25], ["O", "6h", 0.0314, 0.7738, 0.25], ["O", "12i", 0.0279, 0.2924, 0.1241], ["O", "12i", 0.0431, 0.5627, 0.1269], ["O", "12i", 0.1986, 0.5154, 0.5493]], "relaxed_in": "r²SCAN", "starting_structure": "a measured one from the Crystallography Open Database"}, "ground_state": {"method": "r²SCAN", "program": "dft", "energy_above_hull_meV_per_atom": 0, "magnetic_order": "none"}, "notes_on_the_results": {"notes": ["Without the coupling, neither edge is a threefold level that lies clear of the other bands, so no split-off energy is given.", "Spins at the valence edge: the band's two branches lie within 1 meV of each other. Near Γ they have no splitting that is linear in k, or one with a coefficient under 0.05 eV Å.", "Spins at the conduction edge: the band's two branches lie within 1 meV of each other. Near Γ they have no splitting that is linear in k, or one with a coefficient under 0.05 eV Å."]}, "run_times": {"this_property": ["r²SCAN+SOC single point with band energies (66 atoms, 3×3×3 k-mesh, with a search for the band edges over many further k-points): 6.9 min on 16 vCPUs (Intel Xeon)."]}}